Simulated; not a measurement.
{"formula": "NaMgSb", "space_group": "P4/nmm", "property": "band gap under pressure", "method": {"name": "r²SCAN+rVV10, from cells of slightly less and more volume with the shape and atoms relaxed, at 0 K", "program": "dft", "known_error": "In our tests of r²SCAN on nine mostly stiff crystals without moments, the gap's dE/d ln V was on average 1.0 eV from the measured one and its dE/dP 7 meV per GPa, though a soft crystal's error per GPa can be many times that."}, "notes": ["The slopes leave out spin–orbit coupling, which can change them.", "The remaining notes are on the crystal's structure and ground state.", "The gap in r²SCAN+rVV10 is typically 20 to 30% too narrow, by our tests.", "With spin–orbit coupling a gap in r²SCAN+rVV10 is usually too narrow, so it needn't be nearer the real one than the gap without."], "caution": "Some of these results are doubtful; see the notes after them.", "structure": {"origin_choice": 2, "cell": {"a": 4.624, "c": 7.598}, "sites": [["Na", "2c", 0.25, 0.25, 0.3586], ["Mg", "2a", 0.75, 0.25, 0], ["Sb", "2c", 0.25, 0.25, 0.7736]], "relaxed_in": "r²SCAN+rVV10", "starting_structure": "a measured one from the Crystallography Open Database"}, "values": {"gap_slope_with_pressure_meV_per_GPa": -26.5, "gap_slope_with_log_volume_eV": 0.8, "least_direct_gap_slope_with_log_volume_eV": 0.23, "hydrostatic_bulk_modulus_GPa": 30.4}, "ground_state": {"method": "r²SCAN+rVV10", "program": "dft", "energy_above_hull_meV_per_atom": 0, "band_gap_eV": 1.46, "band_gap_with_spin_orbit_eV": 1.27, "magnetic_order": "none"}, "notes_on_the_results": {"notes": ["With 2% less and more volume (steps of 0.02 in ln V), and the shape and atoms relaxed, the pressure changes by +0.64 and −0.58 GPa, which is a bulk modulus of 30.4 GPa. Each 1% of volume changes a by 0.33% and c by 0.34%.", "The r²SCAN+rVV10 gap changes by −16 meV when squeezed and by +16 meV when stretched, so dE/d ln V is 0.80 eV and dE/dP is −26.5 meV per GPa.", "The least direct gap changes by −6 meV when squeezed and by +4 meV when stretched, so its dE/d ln V is 0.23 eV and its dE/dP is −7.5 meV per GPa.", "A slope of under 1 eV in the volume is within the method's error, so even its sign is unsure."]}, "run_times": {"this_property": ["r²SCAN+rVV10 relaxation in a fixed cell, 5 runs (6 atoms, 256 k-points): from 13 s (2 steps) to 27 s (4 steps) on 4 vCPUs (AMD EPYC), summing to 1.7 min.", "r²SCAN+rVV10 single point with band energies, 3 runs (6 atoms, 75 k-points, bands at 27 k-points): 11 s each on 4 vCPUs (AMD EPYC), summing to 33 s.", "Together these used 9.0 vCPU-minutes."]}}